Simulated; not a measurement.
{"material": "amorphous SiO₂/largely crystalline HfO₂ with an oxide layer of 50% Ca and 50% Pb", "family": "dipole layers between amorphous silica and largely crystalline hafnia", "design": {"dopant": "Ca", "codopant": "Pb", "share": 50}, "added_cations_1e14_per_cm2": {"Ca": 3.63, "Pb": 3.63}, "method": "Learned potentials made this structure. NEP89 quenched the two films, and PET-MAD relaxed them, and then, with every mass set to 25 u, melted the middle of the stack at 5000 K, held it at 3200 K for 4.5 ps, cooled it to 1400 K in 9 ps and then to 100 K, and relaxed it. r²SCAN at 500 eV (PAW, Γ point, dipole correction) then relaxed it for up to 12 steps, towards 0.12 eV/Å. Atoms tagged 0 stayed where the potentials put them, and those tagged 2 moved as one body. The undoped stacks' and crystalline oxides' values were calculated beforehand in the DFT code, with the same PAW files. A threshold shift is the vacuum step of a blank, which is the same stack with a layer of HfO₂, less this stack's.", "check_against_measurements": "This method missed its check: for six elements, differences between mean shifts were 0.32 V off, where 0.25 was allowed and predicting no change gives 0.44. That supports a large change's direction, and not its size. The other quantities are unchecked. No measured shift was compared for Ca. No measured shift was compared for Pb.", "limits": "There is no silicon channel, gate metal or fixed charge, and the layer was put at the interface by hand. The potentials have no explicit long-range electrostatics. PET-MAD's energies favour large dipoles more than r²SCAN's do, so it probably exaggerates differences between layers. The slab's free faces can set its gap. The melt's height is fixed by an assumed volume for each oxide, which the added thickness mostly repeats.", "note": "This is one small glass. Its step scatters from glass to glass by 0.6 to 1.2 V, depending on the layer, so only the mean of many is a prediction. A state's shares are as the DFT code divides it among the atoms, and another division would give other shares.", "zero_of_the_shifts": "The blank only adds HfO₂ to HfO₂, which should shift nothing, yet its vacuum step lies 0.26 ± 0.05 V from that of the stack with no layer, for an unknown cause. So the zero of these shifts is unsure by about that much, and those from the blank were mostly more negative than the measured ones.", "threshold_shift_of_all_cells_V": {"mean": -0.841, "standard_error": 0.073, "cells": 128, "mean_from_the_stack_with_no_layer": -0.576}, "r2SCAN": {"vacuum_step_hafnia_less_silica_eV": 0.045, "slab_gap_eV": 3.184, "highest_filled_state_shares": {"O": 0.78, "Si": 0.01, "Hf": 0.02, "Ca": 0.0, "Pb": 0.17}, "lowest_empty_state_shares": {"O": 0.41, "Si": 0.02, "Hf": 0.06, "Ca": 0.08, "Pb": 0.42}, "threshold_shift_V": -1.74, "largest_force_left_eV_per_angstrom": 0.351, "dopants": {"Ca": {"effective_coordination_number": 4.13, "oxygen_bond_angstrom": 2.282, "share_of_its_oxygens_on_Si": 0.64, "share_of_its_oxygens_on_Hf": 0.36}, "Pb": {"effective_coordination_number": 3.48, "oxygen_bond_angstrom": 2.321, "share_of_its_oxygens_on_Si": 0.42, "share_of_its_oxygens_on_Hf": 0.58}}, "Si_O_Si_bridges": 44, "oxygens_on_one_Si": 8, "O_O_bonds": 0}, "structure_from_the_learned_potentials": {"cell_angstrom": [10.5, 10.5, 29.0], "elements": "O O O O O Si Si O O O O O O O Si O O Si O O O Si Si Si Si O O Si O O O Si O Si O O O O O O O Si O O O Si O Si O O Si Si O O Si O Si O O Si Si O O O Si O Si O O Si O Si O O O O Hf Hf O Hf Hf O O O O O O O O Hf O O Hf Hf O Hf O Hf Hf O O O Hf O Hf Hf O Hf O Hf O O O O Hf O Hf Hf O Hf O Hf O Hf O O O O O O O O O O O O O O O Hf Hf Hf O O O Ca Pb Ca O O Ca O Ca O Pb O O O Pb Pb", "tags": "0001000011000001111000010111010011111001001001101011111011010011100111102112122122111112222121222111112112221121221212221112111222121122212121121111111111111111", "positions_angstrom": [[8.595, 2.858, 5.147], [7.49, 2.323, 7.458], [4.572, 2.184, 7.742], [1.799, 4.059, 11.903], [8.938, 7.068, 8.399], [7.246, 3.088, 6.049], [4.482, 1.883, 6.153], [7.182, 4.684, 6.331], [8.357, 1.251, 13.712], [4.736, 0.301, 9.488], [0.291, 10.341, 7.812], [3.583, 8.041, 5.696], [9.866, 8.601, 6.106], [5.073, 6.066, 6.26], [10.054, 2.414, 5.75], [0.165, 4.065, 13.832], [2.669, 5.085, 14.326], [4.668, 1.91, 9.314], [3.336, 2.484, 10.081], [5.875, 2.416, 5.469], [7.478, 7.368, 6.297], [3.532, 6.531, 6.3], [8.811, 2.454, 8.38], [4.135, 8.176, 11.915], [6.568, 6.095, 6.834], [8.504, 3.637, 9.428], [2.338, 10.349, 10.333], [7.22, 3.543, 10.463], [2.935, 6.519, 7.82], [3.261, 4.994, 9.988], [10.207, 0.818, 5.412], [3.209, 9.513, 6.283], [6.847, 5.1, 10.743], [2.266, 10.498, 11.98], [0.729, 0.119, 12.427], [3.12, 1.252, 12.608], [9.091, 1.14, 9.363], [2.65, 5.409, 5.486], [6.499, 6.269, 8.455], [5.977, 2.692, 9.876], [4.184, 0.282, 5.908], [2.167, 3.931, 6.027], [0.911, 6.173, 9.297], [8.343, 9.506, 7.924], [10.048, 2.59, 7.36], [7.383, 6.455, 9.922], [7.795, 2.659, 11.711], [9.527, 10.202, 8.822], [9.027, 6.407, 10.592], [0.786, 3.398, 5.324], [3.173, 3.777, 11.066], [4.367, 2.162, 13.163], [10.103, 8.816, 9.837], [4.01, 8.366, 10.275], [1.361, 4.991, 13.27], [2.064, 4.099, 7.661], [3.543, 9.676, 9.44], [2.902, 9.095, 12.544], [1.741, 9.798, 5.688], [10.083, 7.094, 9.554], [8.673, 8.107, 7.13], [3.147, 9.31, 7.886], [0.905, 6.548, 13.1], [5.528, 8.849, 12.439], [7.054, 8.845, 11.871], [3.262, 2.797, 5.622], [2.335, 5.307, 8.732], [6.948, 7.906, 10.498], [7.446, 10.428, 11.529], [7.308, 1.25, 12.501], [8.151, 8.301, 12.888], [0.245, 10.005, 6.222], [3.921, 2.646, 23.786], [5.084, 0.914, 18.219], [7.74, 9.686, 19.659], [1.48, 2.645, 23.846], [8.872, 0.939, 19.701], [2.629, 4.394, 23.421], [9.129, 7.894, 21.832], [1.067, 9.627, 18.692], [0.04, 6.144, 22.322], [9.17, 9.649, 23.782], [5.014, 6.1, 20.053], [2.499, 6.18, 19.91], [7.697, 6.128, 19.877], [7.533, 7.719, 18.025], [2.5, 9.621, 20.099], [9.169, 2.648, 23.785], [6.728, 2.646, 23.839], [2.628, 0.894, 23.42], [6.409, 0.897, 22.021], [10.243, 6.183, 20.152], [7.875, 4.396, 23.413], [3.587, 4.402, 19.697], [1.479, 9.642, 23.845], [0.042, 2.646, 22.316], [9.132, 0.902, 21.828], [1.02, 2.56, 18.434], [3.657, 0.866, 19.709], [10.239, 9.67, 20.238], [2.535, 2.618, 19.899], [2.234, 7.981, 18.13], [2.628, 7.893, 23.422], [5.03, 9.649, 20.15], [1.016, 6.196, 18.448], [5.29, 6.146, 22.312], [6.404, 4.397, 22.022], [7.876, 7.895, 23.414], [10.167, 4.436, 18.252], [6.266, 2.678, 18.579], [3.881, 0.897, 21.834], [0.827, 6.115, 16.374], [6.728, 6.147, 23.838], [3.922, 9.649, 23.792], [8.838, 7.858, 19.677], [3.88, 7.9, 21.835], [3.661, 7.9, 19.694], [7.878, 0.897, 23.412], [1.157, 0.895, 22.03], [0.044, 9.644, 22.315], [2.197, 4.408, 18.174], [8.812, 4.427, 19.718], [5.029, 2.657, 20.193], [5.291, 2.646, 22.313], [4.869, 4.233, 18.077], [6.06, 6.22, 16.176], [10.24, 2.599, 20.131], [1.155, 4.397, 22.035], [1.481, 6.144, 23.853], [3.924, 6.146, 23.789], [10.221, 0.756, 18.204], [6.729, 9.647, 23.84], [7.432, 4.341, 18.083], [10.236, 7.998, 18.247], [9.126, 4.402, 21.83], [3.877, 4.4, 21.832], [9.17, 6.145, 23.793], [7.622, 1.23, 17.919], [1.157, 7.89, 22.033], [6.234, 9.618, 18.284], [5.29, 9.647, 22.316], [6.216, 6.09, 18.279], [7.696, 2.654, 20.024], [6.406, 7.897, 22.023], [2.23, 0.788, 18.196], [2.987, 3.628, 16.159], [8.676, 0.438, 16.083], [10.225, 2.173, 12.772], [4.302, 2.729, 14.625], [4.017, 6.685, 12.432], [10.022, 4.346, 16.014], [5.746, 1.397, 12.84], [10.264, 8.416, 12.388], [4.36, 3.551, 12.164], [5.07, 5.328, 13.857], [6.874, 9.63, 16.311], [0.948, 2.75, 16.451], [5.012, 7.965, 18.186], [7.692, 7.609, 15.713], [2.135, 7.25, 15.126]]}, "structure_after_r2SCAN": {"cell_angstrom": [10.5, 10.5, 29.0], "elements": "O O O O O Si Si O O O O O O O Si O O Si O O O Si Si Si Si O O Si O O O Si O Si O O O O O O O Si O O O Si O Si O O Si Si O O Si O Si O O Si Si O O O Si O Si O O Si O Si O O O O Hf Hf O Hf Hf O O O O O O O O Hf O O Hf Hf O Hf O Hf Hf O O O Hf O Hf Hf O Hf O Hf O O O O Hf O Hf Hf O Hf O Hf O Hf O O O O O O O O O O O O O O O Hf Hf Hf O O O Ca Pb Ca O O Ca O Ca O Pb O O O Pb Pb", "tags": "0001000011000001111000010111010011111001001001101011111011010011100111102112122122111112222121222111112112221121221212221112111222121122212121121111111111111111", "positions_angstrom": [[8.595, 2.858, 5.147], [7.49, 2.323, 7.458], [4.572, 2.184, 7.742], [1.549, 3.989, 11.595], [8.938, 7.068, 8.399], [7.246, 3.088, 6.049], [4.482, 1.883, 6.153], [7.182, 4.684, 6.331], [8.007, 1.266, 13.785], [4.638, 0.273, 9.532], [0.291, 10.341, 7.812], [3.583, 8.041, 5.696], [9.866, 8.601, 6.106], [5.073, 6.066, 6.26], [10.054, 2.414, 5.75], [-0.09, 3.768, 13.517], [2.317, 4.811, 14.085], [4.563, 1.876, 9.306], [3.145, 2.374, 9.94], [5.875, 2.416, 5.469], [7.478, 7.368, 6.297], [3.532, 6.531, 6.3], [8.811, 2.454, 8.38], [4.008, 8.006, 11.879], [6.568, 6.095, 6.834], [8.411, 3.596, 9.447], [2.194, 10.192, 10.318], [7.098, 3.539, 10.453], [2.935, 6.519, 7.82], [3.276, 4.904, 9.947], [10.207, 0.818, 5.412], [3.209, 9.513, 6.283], [6.803, 5.112, 10.736], [2.033, 10.204, 11.959], [0.512, -0.277, 12.461], [2.793, 1.0, 12.601], [9.077, 1.133, 9.347], [2.65, 5.409, 5.486], [6.499, 6.269, 8.455], [5.81, 2.749, 9.86], [4.184, 0.282, 5.908], [2.167, 3.931, 6.027], [0.902, 6.177, 9.28], [8.343, 9.506, 7.924], [10.048, 2.59, 7.36], [7.336, 6.462, 9.946], [7.488, 2.658, 11.746], [9.527, 10.202, 8.822], [8.994, 6.453, 10.6], [0.786, 3.398, 5.324], [2.971, 3.637, 10.944], [4.022, 1.923, 13.153], [10.084, 8.809, 9.811], [3.935, 8.273, 10.239], [1.046, 4.769, 12.99], [2.064, 4.099, 7.661], [3.471, 9.616, 9.463], [2.727, 8.836, 12.5], [1.741, 9.798, 5.688], [10.077, 7.098, 9.545], [8.673, 8.107, 7.13], [3.147, 9.31, 7.886], [0.603, 6.317, 12.869], [5.342, 8.782, 12.416], [6.872, 8.854, 11.888], [3.262, 2.797, 5.622], [2.335, 5.307, 8.732], [6.886, 7.911, 10.512], [7.231, 10.438, 11.537], [7.043, 1.262, 12.495], [7.92, 8.347, 12.972], [0.245, 10.005, 6.222], [2.738, 2.17, 23.322], [3.935, 0.44, 17.766], [6.59, 9.226, 19.194], [0.297, 2.169, 23.383], [7.71, 0.484, 19.244], [1.446, 3.918, 22.957], [7.946, 7.418, 21.369], [-0.083, 9.155, 18.243], [-1.142, 5.668, 21.859], [7.987, 9.174, 23.319], [3.837, 5.624, 19.623], [1.335, 5.71, 19.435], [6.543, 5.648, 19.452], [6.37, 7.25, 17.619], [1.322, 9.154, 19.656], [7.986, 2.173, 23.321], [5.545, 2.171, 23.376], [1.445, 0.418, 22.956], [5.226, 0.421, 21.558], [9.077, 5.68, 19.664], [6.692, 3.92, 22.95], [2.418, 3.905, 19.268], [0.296, 9.167, 23.382], [-1.141, 2.17, 21.853], [7.949, 0.427, 21.365], [-0.095, 2.073, 17.936], [2.502, 0.389, 19.252], [9.067, 9.182, 19.761], [1.351, 2.112, 19.444], [1.108, 7.539, 17.672], [1.445, 7.417, 22.959], [3.854, 9.186, 19.694], [-0.104, 5.729, 17.976], [4.108, 5.671, 21.849], [5.222, 3.921, 21.559], [6.693, 7.42, 22.951], [9.003, 4.006, 17.646], [5.12, 2.206, 18.106], [2.698, 0.421, 21.371], [0.114, 5.678, 15.918], [5.546, 5.671, 23.374], [2.739, 9.173, 23.328], [7.698, 7.384, 19.228], [2.697, 7.424, 21.372], [2.495, 7.442, 19.262], [6.695, 0.421, 22.948], [-0.026, 0.42, 21.567], [-1.139, 9.168, 21.852], [1.03, 3.888, 17.76], [7.689, 3.955, 19.21], [3.856, 2.186, 19.715], [4.108, 2.17, 21.85], [3.691, 3.779, 17.638], [4.781, 5.899, 15.852], [9.084, 2.171, 19.608], [-0.028, 3.921, 21.571], [0.298, 5.668, 23.389], [2.741, 5.671, 23.325], [9.082, 0.291, 17.738], [5.546, 9.171, 23.377], [6.25, 3.89, 17.645], [9.086, 7.507, 17.758], [7.943, 3.926, 21.366], [2.694, 3.924, 21.369], [7.987, 5.67, 23.33], [6.493, 0.761, 17.47], [-0.026, 7.415, 21.57], [5.062, 9.158, 17.852], [4.107, 9.171, 21.853], [5.052, 5.616, 17.918], [6.533, 2.189, 19.561], [5.224, 7.422, 21.56], [1.093, 0.294, 17.718], [2.151, 3.322, 15.838], [7.626, -0.119, 15.731], [10.266, 1.547, 13.607], [3.791, 2.411, 14.637], [3.959, 6.509, 12.358], [9.212, 4.035, 15.381], [5.473, 1.278, 12.878], [9.981, 8.151, 12.365], [4.009, 3.271, 12.137], [4.721, 4.96, 13.787], [5.682, 9.148, 15.884], [-0.018, 2.202, 15.885], [3.845, 7.504, 17.77], [6.582, 7.219, 15.385], [1.751, 6.898, 15.077]]}, "run_times": ["melt and quench of 2 cells with the learned potential PET-MAD, 64 runs (160 atoms): 2,418 to 5,605 s each on 4 vCPUs (AMD EPYC, Intel Xeon).", "r²SCAN relaxation, 128 runs (160 atoms): 101 to 1,026 s each on 16 vCPUs (AMD EPYC, Intel Xeon).", "HSE06 single point, 4 runs (160 atoms): 413 to 654 s each on 16 vCPUs (AMD EPYC)."]}